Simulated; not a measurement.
{"formula": "Fr5AgBi2", "space_group": "R-3m", "property": "relaxed structure and formation energy", "method": {"name": "r²SCAN+rVV10", "program": "dft", "known_error": "On compounds with a large volume per atom in our tests, it missed measured formation enthalpies by 0.06 eV per atom and volumes by 1.7% on average."}, "notes": ["A learned potential took the relaxation's first steps, and DFT finished it. No distortion of lower symmetry was looked for, except any that an order of spins or orbitals brings, so the crystal may be unstable against one.", "The values with spin–orbit coupling rest on a further run, with no atom moved. All the others leave it out.", "The hull is built from a list of measured and predicted phases of these elements, in the same method. Most of those were relaxed by a learned potential and then loosely by DFT, which in a few left the potential's cell as it was.", "A label such as Fr1 counts that element's sites, in the structure's order.", "Our list of phases has no other structure of this formula, so none was compared.", "Nearly all the compounds of Fr from which the hull is built are copies of like elements' compounds, so a missing competing phase is likelier than usual.", "Francium has no stable isotope, so this crystal is radioactive.", "Its two gaps alone don't show whether spin–orbit coupling has inverted the bands.", "With spin–orbit coupling a gap in r²SCAN+rVV10 is usually too narrow, unless the bands are inverted, so it needn't be nearer the real one than the gap without."], "caution": "Some of these results are doubtful; see the notes after them.", "values": {"formation_energy_eV_per_atom": -0.434, "energy_above_hull_meV_per_atom": 0, "band_gap_eV": 0.29, "gap_is_direct": false, "least_direct_gap_eV": 0.82, "density_g_per_cm3": 6.96, "volume_Å3_per_atom": 48.97, "magnetic_order": "none", "formation_energy_with_spin_orbit_eV_per_atom": -0.438, "band_gap_with_spin_orbit_eV": 0.17, "least_direct_gap_with_spin_orbit_eV": 0.48, "dimensions_of_bonding": 3, "is_polar": false, "nearest_neighbours_Å": {"Ag–Bi": 2.75, "Fr–Bi": 3.91, "Fr–Ag": 3.93, "Fr–Fr": 4.13}, "neighbours": {"Fr1": "8 Fr (6 at 4.13 and 2 at 4.27 Å) and 6 Bi at 4.52 Å", "Fr2": "3 Ag at 3.93 Å, 8 Fr at 4.22 to 4.68 Å and 3 Bi at 4.25 Å", "Fr3": "4 Bi (3 at 3.91 and 1 at 3.97 Å) and 7 Fr (3 at 4.13, 1 at 4.48 and 3 at 4.68 Å)", "Ag": "2 Bi at 2.75 Å (180° apart) and 6 Fr at 3.93 Å", "Bi": "1 Ag at 2.75 Å and 10 Fr at 3.91 to 4.52 Å [3 more Fr at 5.28 Å]"}, "lowest_mixture_of_other_formulas": [{"formula": "Fr3Bi", "space_group": "Fm-3m", "share_of_atoms": 0.5, "formation_energy_eV_per_atom": -0.462, "structure_is_by_analogy": true}, {"formula": "Fr2AgBi", "space_group": "Cmcm", "share_of_atoms": 0.5, "formation_energy_eV_per_atom": -0.376, "structure_is_by_analogy": true}], "energy_above_that_mixture_meV_per_atom": -15}, "structure": {"cell": {"a": 6.622, "c": 30.946}, "sites": [["Fr", "3a", 0, 0, 0], ["Fr", "6c", 0, 0, 0.1379], ["Fr", "6c", 0, 0, 0.2827], ["Ag", "3b", 0, 0, 0.5], ["Bi", "6c", 0, 0, 0.4111]], "relaxed_in": "r²SCAN+rVV10", "before_relaxation": {"source": "a guess, made by putting other elements into another crystal's structure, with its cell estimated from like compounds, by learned potentials and a fit to DFT's volumes", "space_group": "R-3m", "cell": {"a": 6.668, "c": 31.483}, "sites": [["Fr", "3a", 0, 0, 0], ["Fr", "6c", 0, 0, 0.1368], ["Fr", "6c", 0, 0, 0.2831], ["Ag", "3b", 0, 0, 0.5], ["Bi", "6c", 0, 0, 0.4103]]}}, "notes_on_the_results": {"notes": ["With a gap as narrow as this crystal's, r²SCAN+rVV10 can put the wrong valley lowest, as it does in Ge.", "The formation energy is relative to bcc Fr (a calculated form, as the solid has never been made), fcc Ag and rhombohedral Bi.", "The relaxed crystal is itself among the listed phases, one built by analogy with a form of Cs₅AgBi₂.", "No moments survive from a start with parallel spins.", "The band gap is indirect, from the zone-boundary point k = (0.5, 0, 0.5) to Γ. The least direct gap lies at Γ. Here k is in the reciprocal axes of the conventional cell.", "In r²SCAN+rVV10, a gap as narrow as this crystal's is often half the real one, or less."]}, "run_times": {"relaxation_and_ground_state": ["The learned potential PET-MAD, first guess at the structure, which DFT may not use (8 atoms): 6 s on 4 vCPUs (AMD EPYC).", "r²SCAN+rVV10 single point, 5 runs (8 atoms): from 28 s (32 k-points, light settings) to 78 s (36 k-points, spin-polarised) on 4 vCPUs (Intel Xeon), summing to 4.3 min.", "r²SCAN+rVV10 relaxation (8 atoms, 49 k-points, 8 steps): 4.7 min on 4 vCPUs (Intel Xeon).", "r²SCAN+rVV10 relaxation (8 atoms, 108 k-points, 3 steps): 45 s on 16 vCPUs (Intel Xeon).", "r²SCAN+rVV10 single point with band energies (8 atoms, 64 k-points, bands at 51 k-points): 22 s on 16 vCPUs (Intel Xeon).", "r²SCAN+rVV10 single point with band energies, 2 runs (8 atoms, 64 k-points): 57 s (bands at 11 k-points) and 59 s (bands at 19 k-points) on 4 vCPUs (Intel Xeon).", "r²SCAN+rVV10+SOC single point with band energies, 2 runs (8 atoms, 32 k-points): 85 s (bands at 9 k-points) and 4.4 min (with a search for the band edges over many further k-points) on 16 vCPUs (Intel Xeon).", "Together these used 2.6 vCPU-hours."]}}